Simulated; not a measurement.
{"formula": "SrRu2Zn2C", "space_group": "P4/mmm", "property": "optical response and colour of a metal", "method": {"name": "r²SCAN", "program": "dft", "known_error": "In our tests on 21 metals, its reflectance near 633 nm missed the measured one by 4 percentage points in the median, but by 19 to 28 in copper, TiN and AuAl₂, and in an earlier test by 38 in VN."}, "notes": ["The spectrum is that of independent particles, without local fields or spin–orbit coupling. The free electrons' damping isn't calculated, but taken as 0.1 eV. The transitions between bands are smeared by 0.1 eV, and their lifetimes, which would smooth peaks and dips, are left out.", "A reflectance is a flat surface's at normal incidence, and the colour is that of its mirror reflection in daylight. They and ε are means over polarisations. The film is free-standing and has that mean ε, and the sunlight is AM1.5G. The sphere is far smaller than the wavelength, and a value for a range is a mean over photon energy.", "The lowest plasmon is taken as the first energy at which ε₁ rises through zero with an ε₂ under 2, or under 5 if that zero is sharp. The strongest peak of energy loss can lie far higher. Over 8 eV ε₁ often grazes zero, so the plasmon can be many eV wide, and another zero could have counted. Its energy hasn't been tested against measurement."], "values": {"unscreened_plasma_energy_of_free_electrons_eV": 2.97, "polarisation_of_plasmon_and_onset": "none, as they are those of the mean ε", "lowest_plasmon_eV": 14.41, "interband_onset_eV": null, "reflectance_percent": {"450 nm": 47, "550 nm": 44, "633 nm": 43, "650 nm": 41}, "permittivity_at_633_nm": {"ε1": 8.5, "ε2": 15}, "interband_ε2": {"0.5 eV": 65, "0.75 eV": 35, "1 eV": 23, "1.25 eV": 16, "1.5 eV": 9.4, "2 eV": 16, "3 eV": 12, "5 eV": 5.5}, "colour_CIELAB": {"L*": 73, "a*": 1, "b*": -3, "C*": 3}, "sunlight_absorbed_by_an_opaque_piece_percent": 50, "daylight_through_a_10_nm_film_percent": 29, "width_of_hyperbolic_range_eV": 0.0, "absorption_of_a_small_sphere_in_water_um2_per_um3": {"400 to 700 nm": 15, "700 to 1350 nm": 8.9}, "mean_interband_ε2_from_800_to_2500_nm": 26}, "structure": {"cell": {"a": 4.095, "c": 5.719}, "sites": [["Sr", "1a", 0, 0, 0], ["Ru", "2e", 0, 0.5, 0.5], ["Zn", "2h", 0.5, 0.5, 0.2269], ["C", "1b", 0, 0, 0.5]], "relaxed_in": "r²SCAN", "starting_structure": "a calculated one from the Alexandria database"}, "ground_state": {"method": "r²SCAN", "program": "dft", "energy_above_hull_meV_per_atom": 0, "magnetic_order": "none"}, "notes_on_the_results": {"notes": ["The free electrons' plasma energy is 2.97 eV (3.0 across c and 2.9 along c). The mean ε₁ first rises through zero at 1.46 eV, but with an ε₂ of 9.9 that is too damped to count as a plasmon. The lowest zero that is sharp, or has little loss, is the plasmon at 14.41 eV.", "Up to 8 eV, the mean ε₂ of the transitions between bands has local peaks of 16 at 2.7 eV and 14 at 3.8 eV. It is already over 1 at 0.3 eV, the lowest energy that is looked at, so no onset is given. A clear window, in which it stays under 1 just above the plasmon, is looked for only where the plasmon lies under 5 eV.", "At 633 nm, depending on the polarisation, it reflects 45% across c and 39% along c, a contrast of 6 points.", "Between 0.5 and 5 eV, a small sphere of it in water absorbs with its most prominent peak at 1.41 eV, where its cross-section for each volume is 16 μm² per μm³ and ε is −2.0 + 7.7i for the polarisation that absorbs most. By 5 eV that cross-section has risen further, to 79. The sphere's plasmon needs ε₁ near −3.5 and a small ε₂.", "From 3.06 eV to 4.00 eV, ε₁ is negative for one polarisation and positive for another, and that is the widest of several such stretches. But to count as hyperbolic it has to be larger in size than ε₂ in both, and no such range is 0.05 eV wide. Within that stretch it comes nearest at 3.81 eV, where ε is 4.3 + 15i across c and −2.7 + 9.7i along c."]}, "run_times": {"this_property": ["r²SCAN single point with independent-particle optics (6 atoms, 640 k-points, 320-point k-mesh for the optics, 81 bands, k·p interpolation between the k-points): 40 s on 4 vCPUs (AMD EPYC)."]}}